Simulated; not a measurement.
{"formula": "ZnCo2O4", "space_group": "Fd-3m", "property": "an insulator's quasiparticle gap, as photoemission measures it", "method": {"name": "G₀W₀, starting from the crystal as relaxed in r²SCAN+U (U = 2.3 eV on Co)", "program": "dft", "settings": {"start": "r²SCAN"}, "as_run": ["G₀W₀ from r²SCAN, by the DFT code, on the structure that r²SCAN+U relaxed in the DFT code, with the screening's full dependence on frequency and without spin–orbit coupling or phonons. G₀W₀'s gap includes the effect of the self-energy's off-diagonal terms."], "by_quantity": ["band gap, least direct gap: G₀W₀ from r²SCAN"], "in_general": "One step of many-body perturbation theory corrects a starting functional's band edges for screened exchange and correlation. Excitons, phonons and spin–orbit coupling, which usually lower absorption edges, are left out. Started from r²SCAN it averaged 0.1 eV above 24 simple solids' measured gaps, and started from HSE06 0.3, scattering by 0.2. Those tests extrapolated the basis, where this calculation takes the DFT code's correction for it, and their errors needn't hold where compact d or f levels form a band edge. None of these tests had the self-energy's off-diagonal terms. The DFT code calculates the quasiparticle levels. Our own scripts extrapolate them in k-points, apply the DFT code's correction for the incomplete basis and the effect of its off-diagonal terms, interpolate the corrections onto the crystal's denser bands, and for heavy atoms may estimate spin–orbit coupling from its effect in r²SCAN."}, "caution": "Some of these results are doubtful; see the notes after them.", "structure": {"origin_choice": 2, "cell": {"a": 8.068}, "sites": [["Zn", "8a", 0.125, 0.125, 0.125], ["Co", "16d", 0.5, 0.5, 0.5], ["O", "32e", 0.2638, 0.2638, 0.2638]], "relaxed_in": "r²SCAN+U (U = 2.3 eV on Co)", "starting_structure": "a calculated one from the Materials Project"}, "values": {"band_gap_by_G₀W₀_from_r²SCAN_in_eV": 2.57, "least_direct_gap_by_G₀W₀_from_r²SCAN_in_eV": 2.6, "excess_of_the_least_direct_gap_over_the_band_gap_by_G₀W₀_from_r²SCAN_in_eV": 0.03}, "notes_on_the_results": {"notes": ["G₀W₀ from r²SCAN, by the DFT code, on the structure that r²SCAN+U relaxed in the DFT code, with the screening's full dependence on frequency and without spin–orbit coupling or phonons. G₀W₀'s gap includes the effect of the self-energy's off-diagonal terms.", "Band gap by G₀W₀: 2.57 eV, indirect, from a point near k = (1, 0.17, 0.17) to a point near k = (0.89, 0, 0). At their nearest, the two edges' k-points lie 0.20 Å⁻¹ apart. The least direct gap is 2.60 eV, at X. Here k is in the reciprocal axes of the conventional cell.", "In r²SCAN, G₀W₀'s two edge states lie 1.64 eV apart. With bare exact exchange in place of r²SCAN's exchange and correlation they would lie 16.5 eV apart, so screening and the bands' mixing together take back 13.9 eV. The quasiparticles' weights Z are 0.67 at the top and 0.70 at the bottom.", "Convergence: 64 k-points, with the screening and the empty bands cut off at 100 eV, give an unconverged 2.64 eV between the two states that form the edges once the basis is corrected, but before the bands mix. Extrapolating the mesh, from 16 and 64 points, changes that by 0.00 eV. The DFT code's own correction for the incomplete basis, taken from two further runs on that finer mesh, one without it and one with it and with the program's own choice of bands and screening cutoff, changes it by −0.07 eV. The self-energy's off-diagonal terms, which let the bands mix, are from one more run on that mesh, and change the gap by 0.00 eV. An edge lies between the mesh's points, where the correction is interpolated. The numerical error is about ±0.25 eV, mostly from the basis. That error's share from the basis isn't measured for this crystal, but is taken as 40% of the correction, and at least 0.25 eV. That of the mixing isn't estimated, and is left out.", "Where r²SCAN mixes Zn's filled 3d levels into the valence top, the off-diagonal terms can undo part of that and raise the top, though no second code has checked by how much. The weights Z, the gaps between the same states and any remark on the bands' order are for the states before they mix. The compact d levels of Co and Zn converge very slowly with the basis in GW, so where they form a band edge, the gap rests on the DFT code's correction for that basis, and may be off by a few tenths of an eV. But its accuracy isn't established for Co and Zn, where the error may be larger. If the gap lies between d levels of Co, it is among the least sure in GW, and two starts can differ by over 0.5 eV. Spin–orbit coupling changes r²SCAN's gap by under 0.02 eV.", "The self-energy's off-diagonal terms, which G₀W₀ usually leaves out, are included here. They change its band gap by 0.00 eV, and that figure may be off by an amount that isn't measured for this crystal."], "on_the_method": {"caveats": ["Where r²SCAN mixes Zn's filled 3d levels into the valence top, the off-diagonal terms can undo part of that and raise the top, though no second code has checked by how much. The weights Z, the gaps between the same states and any remark on the bands' order are for the states before they mix. The compact d levels of Co and Zn converge very slowly with the basis in GW, so where they form a band edge, the gap rests on the DFT code's correction for that basis, and may be off by a few tenths of an eV. But its accuracy isn't established for Co and Zn, where the error may be larger.", "The self-energy's off-diagonal terms, which G₀W₀ usually leaves out, are included here. They change its band gap by 0.00 eV, and that figure may be off by an amount that isn't measured for this crystal.", "An edge lies between the mesh's points, where the correction is interpolated. The numerical error is about ±0.25 eV, mostly from the basis. That error's share from the basis isn't measured for this crystal, but is taken as 40% of the correction, and at least 0.25 eV. That of the mixing isn't estimated, and is left out."], "uncertainty_of_the_calculation": {"band gap": "0.25 eV"}}}, "run_times": {"this_calculation": ["G₀W₀@r²SCAN quasiparticle energies with their ground state, 2 runs (14 atoms, 368 bands, 100 eV screening cutoff): 12 s (16 k-points) and 41 s (4×4×4 k-mesh) on 4 vCPUs (Intel Xeon).", "G₀W₀@r²SCAN quasiparticle energies without the basis correction, with their ground state (14 atoms, 4×4×4 k-mesh, 368 bands, 100 eV screening cutoff): 73 s on 4 vCPUs (Intel Xeon).", "G₀W₀@r²SCAN quasiparticle energies with the basis correction, with their ground state (14 atoms, 4×4×4 k-mesh, 285 bands, 100 eV screening cutoff): 90 s on 4 vCPUs (Intel Xeon).", "G₀W₀@r²SCAN quasiparticle energies with the basis correction and off-diagonal terms, with their ground state (14 atoms, 4×4×4 k-mesh, 285 bands, 100 eV screening cutoff): 60 s on 4 vCPUs (Intel Xeon).", "r²SCAN+U single point with band energies (14 atoms, 7×7×7 k-mesh, bands at 3 k-points): 4 s on 4 vCPUs (AMD EPYC).", "r²SCAN single point, 2 runs (14 atoms): 5 s (7×7×7 k-mesh) and 6 s (4×4×4 k-mesh) on 4 vCPUs.", "r²SCAN single point with band energies, 4 runs (14 atoms, 4×4×4 k-mesh): from 3 s (bands at 7 k-points) to 5 s (bands at 34 k-points) on 4 vCPUs (AMD EPYC), summing to 15 s.", "r²SCAN+SOC single point with band energies (14 atoms, 4×4×4 k-mesh, with a search for the band edges over many further k-points): 6 s on 16 vCPUs (AMD EPYC).", "Together these used 22 vCPU-minutes."]}}